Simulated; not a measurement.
{"formula": "ScZrCuZn", "space_group": "F-43m", "property": "a calculation that gave no result", "of": {"calculation": "magnetocrystalline anisotropy", "settings": {"functional": "r2SCAN", "self-consistent": false}}, "method": {"name": "magnetocrystalline anisotropy, for the crystal as relaxed in r²SCAN", "program": "dft"}, "notes": ["The remaining notes are on the crystal's structure and ground state.", "r²SCAN can give a metal moments that are too large, or that the real one lacks, and can choose the wrong order."], "structure": {"cell": {"a": 6.579}, "sites": [["Sc", "4a", 0, 0, 0], ["Zr", "4b", 0.5, 0.5, 0.5], ["Cu", "4c", 0.25, 0.25, 0.25], ["Zn", "4d", 0.75, 0.75, 0.75]], "relaxed_in": "r²SCAN", "starting_structure": "a calculated one from the Alexandria database"}, "ground_state": {"method": "r²SCAN", "program": "dft", "energy_above_hull_meV_per_atom": 54, "magnetic_order": "ferromagnetic"}, "notes_on_the_results": {"notes": ["No orbital moments are given, since the spins' response to spin–orbit coupling could not be solved. By its cubic symmetry the crystal has no anisotropy of second order."]}, "run_times": {"this_calculation": ["r²SCAN single point with force-theorem magnetic anisotropy, stopped by an error (4 atoms, 8×8×8 k-mesh, spin-polarised): 11 s on 16 vCPUs (AMD EPYC)."]}}